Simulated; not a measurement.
{"formula": "RbPu2F7", "space_group": "Cmmm", "property": "Bader charges", "method": {"name": "r²SCAN+U (U = 1 eV on Pu), with Bader's analysis of the density", "program": "our DFT code", "known_error": "In our tests on over 100 crystals, our DFT code's and VASP's mean charges of an element differed by 0.01 e in the median, and by about 0.3 e at most, in perchlorates, where our DFT code's match a calculation with all the electrons."}, "notes": ["A Bader charge is not an oxidation state: in a salt it's usually smaller, and in an alloy it also counts how the atoms share the space.", "Our own script averages the atoms' charges, and gives any maximum of the density on a bond between two like atoms of a non-metal or metalloid to those atoms.", "The values leave out spin–orbit coupling.", "The remaining notes are on the crystal's structure and ground state.", "With spin–orbit coupling a gap in r²SCAN+U is usually too narrow, so it needn't be nearer the real one than the gap without.", "r²SCAN+U can choose the wrong magnetic order, or give one to a crystal that really has none."], "caution": "The crystal's structure or ground state is in some doubt; see the notes after the results.", "structure": {"cell": {"a": 7.362, "b": 11.957, "c": 4.551}, "sites": [["Rb", "2a", 0, 0, 0], ["Pu", "4j", 0, 0.3076, 0.5], ["F", "2c", 0.5, 0, 0.5], ["F", "4i", 0, 0.2905, 0], ["F", "8q", 0.1873, 0.145, 0.5]], "relaxed_in": "r²SCAN+U (U = 1 eV on Pu)", "starting_structure": "a calculated one from the Alexandria database"}, "values": {"mean_charges_e": {"Rb": 0.94, "Pu": 2.34, "F": -0.8}, "mean_basin_volumes_Å3": {"Rb": 29.6, "Pu": 18.4, "F": 17.6}}, "ground_state": {"method": "r²SCAN+U", "program": "our DFT code", "energy_above_hull_meV_per_atom": 82, "magnetic_order": "antiferromagnetic"}, "notes_on_the_results": {"notes": ["The basins leave out 5% of the cell, where the density is under 0.001 electrons per bohr³.", "The remaining notes are on the crystal's structure and ground state.", "The ground state's moments on plutonium are the spins alone, without the orbital moments that spin–orbit coupling brings. The real moments on plutonium, and their order, may be quite different, or they may vanish."]}, "run_times": {"this_property": ["Our DFT code, r²SCAN+U single point with Bader charges (20 atoms, 96 k-points, spin-polarised): 37 s on 16 vCPUs (Intel Xeon)."]}}